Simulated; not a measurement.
{"formula": "TaCrFe4", "space_group": "P-3m1", "property": "Bader charges", "method": {"name": "r²SCAN, with Bader's analysis of the density", "program": "our DFT code", "known_error": "In our tests on over 100 crystals, our DFT code's and VASP's mean charges of an element differed by 0.01 e in the median, and by about 0.3 e at most, in perchlorates, where our DFT code's match a calculation with all the electrons."}, "notes": ["A Bader charge is not an oxidation state: in a salt it's usually smaller, and in an alloy it also counts how the atoms share the space.", "Our own script averages the atoms' charges, and gives any maximum of the density on a bond between two like atoms of a non-metal or metalloid to those atoms.", "Electrons between the atoms, as in an electride, count as an atom's unless the density has a maximum there.", "The values leave out spin–orbit coupling.", "The remaining notes are on the crystal's structure and ground state.", "r²SCAN puts the magnetic metals Cr, Fe and Co too low in energy beside many of their compounds, so one that has been made can seem unstable, most of all where that element is among its competing phases.", "r²SCAN can give a metal moments that are too large, or that the real one lacks, and can choose the wrong order."], "structure": {"cell": {"a": 4.829, "c": 7.842}, "sites": [["Ta", "2d", "1/3", "2/3", 0.0614], ["Cr", "2d", "1/3", "2/3", 0.4417], ["Fe", "1a", 0, 0, 0], ["Fe", "1b", 0, 0, 0.5], ["Fe", "6i", 0.1689, 0.8311, 0.7488]], "relaxed_in": "r²SCAN", "starting_structure": "a guess, made by putting other elements into another crystal's structure, and relaxing or resizing it with learned potentials"}, "values": {"mean_charges_e": {"Ta": 0.85, "Cr": 0.61, "Fe": -0.37}, "mean_basin_volumes_Å3": {"Ta": 15.2, "Cr": 12.6, "Fe": 12.9}}, "ground_state": {"method": "r²SCAN", "program": "our DFT code", "energy_above_hull_meV_per_atom": 124, "magnetic_order": "ferrimagnetic"}, "run_times": {"this_property": ["Our DFT code, r²SCAN single point with Bader charges (12 atoms, 700 k-points, spin-polarised): 38 s on 16 vCPUs (Intel Xeon)."]}}